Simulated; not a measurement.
{"property": "adsorption energy", "adsorbate": "CoCp2", "adsorbate_name": "bis(cyclopentadienyl)cobalt", "adsorbate_formula": "C10H10Co", "surface": "bare TiN(100)", "series": ["Adsorption of compounds of Co on bare TiN(100), changing the ligands", "Adsorption of the compounds MCp2 on bare TiN(100), changing the central atom M", "Adsorption of CoCp2 on the metals, nitrides and oxides that meet in selective deposition, changing the surface"], "definition": "The energy of the slab with one adsorbate, less those of the relaxed clean slab and the free adsorbate, so that a negative one means binding. It has no zero-point, thermal or spin–orbit term.", "method": "Plane-wave PAW DFT, with a dipole correction and Gaussian smearing of 0.2 eV, extrapolated to none. r²SCAN+rVV10 relaxed the slabs at a cutoff of 570 eV with a shifted 2×2 mesh, and their energies are single points with a Γ-centred 3×3 mesh. rev-vdW-DF2 and vdW-DF2 each relaxed the lowest structure and its references again, with no search of its own (so a looser form may be lower in it) and with the slab scaled to its own lattice, at 510 eV (570 for vdW-DF2). The free adsorbate is in a box, at Γ with 0.01 eV of smearing, relaxed from a conformer that the learned potential OrbMol chose. The DFT code's cutoffs are the middle of a smooth edge, and its single points have its search for lower electronic states. Its runs with the adsorbate are spin-polarised, with a free moment.", "slab": "The slab was cut from the bulk crystal, with 4 atomic layers. The lowest 2 are held at the bulk's places. Its cell has 52 Ti and 52 N, and one adsorbate on one side, which is 0.86 per nm².", "search": "The learned potential PET-MAD with D3 and another learned potential proposed poses from 240 starts and 48 further moves. DFT took a few steps in 14 trials, and went on to relax 4. The search was for the whole molecule, and didn't look for its reactions, whose products may lie much lower. A further search with PET-MAD, from 80 more starts, let the molecule's ligands slip on its metal, and DFT's trials include its best whole poses. Starts were put in contact, so a barrier may lie between the gas and a structure here.", "known_errors": "Against 5 measured energies of small molecules on RuO₂, IrO₂ and TiN, r²SCAN+rVV10 failed our check. It missed them by 0.47 eV on average (41% of their mean), mostly binding too strongly. The other methods' errors in the energies were 31% in rev-vdW-DF2, 17% in vdW-DF2 and 36% in RPBE. None of those adsorbates had Co. Against the RPA on its own structures, on Cu, Ru, Mo and TiN, r²SCAN+rVV10 bound molecules more strongly by 0.42 eV on average (44%, in 38 cases), and atoms and radicals by 0.45 eV (12%, in 17). rev-vdW-DF2 did so by 21% and 13%. In 70 random cases, two searches that were at least as thorough as this one differed by over 0.05 eV in five (by up to 1.2 eV, or about 50%), and in a sixth only one of them found a minimum with the molecule whole. So a lower structure is missed in a few per cent or more. In 25 cases, 1.3 to 2 times the area moved the energy by 0.02 eV on average (1%), and 0.19 at most. On ten metallic faces two more held layers moved CO's and O's energies by 0.06 eV on average (2%), and by 0.13 at most. ", "adsorption_energy_eV": {"r²SCAN+rVV10": -0.96, "rev-vdW-DF2": -0.78, "vdW-DF2": -0.63}, "agreement": "The 3 functionals agree on the sign. They span 0.33 eV, or 34% of r²SCAN+rVV10's value.", "log10_of_the_desorption_rate_per_s": {"about": "Only an estimate, which takes the binding energy for the barrier. Its prefactor of 1e16 per second is assumed, and could be off by two or three powers of ten. Each 0.1 eV of error in the energy is about another, and r²SCAN+rVV10 mostly binds too strongly, so the true rate is probably higher, and may lie outside the range. A reaction may come first.", "150 °C": {"r²SCAN+rVV10": 5, "range_over_the_functionals": [5, 8]}, "300 °C": {"r²SCAN+rVV10": 8, "range_over_the_functionals": [8, 10]}}, "in_r²SCAN+rVV10": {"geometry": {"about": "A bond here is a distance within 0.4 Å of the sum of two covalent radii, or 0.3 Å with H.", "binding": "1 of its C is bonded to 1 Ti of the surface.", "bonds_to_the_surface": {"adsorbate C (which had bonds to 2 C, 1 H and 1 Co) to surface Ti (which had 5 N among its neighbours)": {"ang": [2.75], "bond_index_ICOBI": [0.1]}}, "height_of_its_lowest_C_over_the_outermost_N_and_Ti_ang": 2.65, "its_most_changed_bonds_free_and_adsorbed_ang": {"Co–C": [[2.054, 2.124], [2.065, 2.125], [2.054, 2.099], [2.123, 2.164]], "C–C": [[1.442, 1.412], [1.405, 1.432], [1.405, 1.423], [1.414, 1.432]]}, "largest_move_in_the_slab_but_for_H_ang": {"N": 0.1}, "shortest_distance_to_its_periodic_images_ang": 6.44}, "parts_of_the_energy_eV": {"straining_the_slab": 0.11, "straining_the_adsorbate": 0.07, "between_its_periodic_images_without_the_slab": 0.0, "joining_the_two_in_those_shapes": -1.14}, "rVV10's_term_within_the_whole_eV": -0.51, "bader_charges_e": {"net_on_the_adsorbate's_atoms": -0.25, "at_its_closest_bonds_before_and_after": {"adsorbate C (which had bonds to 2 C, 1 H and 1 Co)": [-0.1, -0.19], "surface Ti (which had 5 N among its neighbours)": [1.84, 1.85]}}, "dipole_of_the_free_adsorbate_debye": 0.04, "work_function_clean_and_covered_eV": [2.78, 3.15], "d_band_centre_of_the_clean_site_from_the_fermi_level_eV": {"Ti": 0.83}, "moments_muB": {"free_adsorbate": 1.0, "clean_slab": 0.0, "slab_with_the_adsorbate": 1.57, "of_which_on_the_adsorbate_by_hirshfeld": 1.28}, "structure": {"about": "In Å, from the slab's nearest atom, with z along the outward normal.", "cell_ang": [[10.77, 0.0, 0.0], [0.0, 10.77, 0.0], [0.0, 0.0, 27.0]], "adsorbate": ["Co -0.25 1.68 4.56", "C -0.03 0.64 2.67", "C 0.88 1.74 2.79", "C 0.12 2.94 2.93", "C -1.26 2.59 2.96", "C -1.35 1.17 2.84", "H 0.23 -0.41 2.69", "H 1.96 1.66 2.79", "H 0.53 3.94 3.02", "H -2.09 3.27 3.07", "H -2.26 0.59 2.88", "C 0.17 0.36 6.17", "C 1.03 1.48 6.21", "C 0.24 2.66 6.38", "C -1.12 2.26 6.41", "C -1.16 0.84 6.25", "H 0.47 -0.67 6.05", "H 2.11 1.46 6.14", "H 0.61 3.67 6.45", "H -1.97 2.92 6.51", "H -2.06 0.24 6.23"], "nearest_atoms_of_the_slab": ["Ti 0.00 0.00 0.00", "Ti 1.65 2.47 -0.03", "N -2.07 -0.44 0.09", "N 2.08 0.39 0.08", "N -0.41 2.06 0.00", "N 1.25 4.54 0.10", "N 0.42 -2.09 0.11", "Ti -2.48 1.64 -0.03", "N -2.90 3.71 0.10", "Ti -0.82 4.11 -0.04", "N 3.73 2.88 0.11", "N -4.55 1.22 0.11", "Ti 4.15 0.81 -0.05", "Ti -4.14 -0.85 -0.05", "Ti 2.49 -1.68 -0.05"]}}, "as_the_other_functionals_relaxed_it": {"rev-vdW-DF2": {"lattice_longer_by_percent": 0.1, "binding": "Its C is near enough to the surface's Ti for a long or partial bond.", "distance_from_its_C_to_Ti_ang": 2.98}, "vdW-DF2": {"lattice_longer_by_percent": 2.5, "binding": "Its C is near enough to the surface's Ti for a long or partial bond.", "distance_from_its_C_to_Ti_ang": 2.98}}, "orbital_levels_from_the_vacuum_eV": {"about": "An empty level within 1.2 eV of the vacuum is left out.", "r²SCAN+rVV10": {"free_adsorbate": {"highest_filled": -3.04, "lowest_empty": -2.17}}}, "runs_below": "They are those on the slab with its adsorbate, and any that ran out of memory. The references' had like inputs, and are left out with their warnings. The first steps were stopped after six on purpose, which the DFT code can call a failure.", "run_times": ["relaxations with a learned potential, and not DFT (125 atoms): 38 s on one shared H100.", "search for poses with the learned potential PET-MAD-S 1.6.0 and D3, 2 runs (125 atoms): 1,188 to 2,149 s each on 16 vCPUs (AMD EPYC).", "run in the DFT code that needed more memory, 12 runs: 136 to 570 s each on 8 vCPUs (AMD EPYC, Intel Xeon).", "r²SCAN+rVV10 first steps from several poses in the DFT code, 4 runs (125 atoms): 813 to 3,481 s each on 16 vCPUs (AMD EPYC, Intel Xeon).", "r²SCAN+rVV10 relaxation, 6 runs (125 atoms): 93 to 1,828 s each on 16 vCPUs (AMD EPYC).", "run in the DFT code that needed more memory: 948 s on 16 vCPUs (AMD EPYC).", "r²SCAN+rVV10 single point (125 atoms): 614 s on 32 vCPUs (Intel Xeon).", "rev-vdW-DF2 relaxation (125 atoms): 1,433 s on 8 vCPUs (AMD EPYC).", "rev-vdW-DF2 single point (125 atoms): 409 s on 16 vCPUs (AMD EPYC).", "vdW-DF2 relaxation (125 atoms): 716 s on 16 vCPUs (AMD EPYC).", "vdW-DF2 single point (125 atoms): 198 s on 32 vCPUs (AMD EPYC)."]}